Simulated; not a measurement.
{"formula": "TiNi3Al2", "space_group": "P-3m1", "property": "orbital make-up of the electronic states", "method": {"name": "r²SCAN, with Löwdin's projections of the states", "program": "our DFT code", "known_error": "In our tests on 61 crystals, our DFT code and VASP agreed within 0.05 eV on a centre and 1 point on a share nine times in ten, but another choice of orbitals often changes a share by 10 to 60% of itself, and typically moves a centre by 0.1 eV, or by 0.3 for an early metal's d and 0.7 for a metal's p."}, "notes": ["Our DFT code projects the states on free atoms' orbitals, made orthogonal by Löwdin's method, and our own script averages over energy, so counts and shares are approximate.", "A shell's centre is the mean energy of the middle 80% of its filled states, over all its element's atoms, and its marks are the means around their 10% and 90% points. Its count includes its share of the bonds, so a formally empty shell has one too.", "Energies are from the Fermi level, and states are counted down to −12 eV, or −17 for Ti 3d and Al 3p. A shell may have gaps between its marks, so its centre is a mean and needn't be a level. Weight in a distant band can pull a mark far out, and the centre too.", "Densities of states are of both spins, and are converged to about 5%, except beside narrow peaks and in dips. Those at the Fermi level are averaged over about 0.1 eV, so beside a steep edge they take in its tail.", "The rest of the states lies in shells that aren't named, such as most elements' outer s, or in no orbital, as between the atoms. Most metals' empty p shells aren't projected on, so their neighbours' counts and shares take in part of that weight."], "structure": {"cell": {"a": 4.105, "c": 10.077}, "sites": [["Ti", "2d", "1/3", "2/3", 0.1654], ["Ni", "2c", 0, 0, 0.2516], ["Ni", "2d", "1/3", "2/3", 0.4161], ["Ni", "2d", "1/3", "2/3", 0.9089], ["Al", "1a", 0, 0, 0], ["Al", "1b", 0, 0, 0.5], ["Al", "2d", "1/3", "2/3", 0.6627]], "relaxed_in": "r²SCAN", "starting_structure": "a calculated one from the Alexandria database"}, "values": {"filled_shells": {"Ti 3d": {"electrons_per_atom": 2.9, "centre_eV": -2.64, "lower_mark_eV": -5.1, "upper_mark_eV": -0.4}, "Ni 3d": {"electrons_per_atom": 8.9, "centre_eV": -2.44, "lower_mark_eV": -3.8, "upper_mark_eV": -1.1}, "Al 3p": {"electrons_per_atom": 2.6, "centre_eV": -4.01, "lower_mark_eV": -7.5, "upper_mark_eV": -1.0}}, "states_at_the_fermi_level_per_eV_per_atom": 0.55, "mean_states_per_eV_per_atom_in_ranges_from_the_fermi_level": {"−1.5 to 0 eV": 0.56, "−0.3 to 0 eV": 0.62, "0 to 0.3 eV": 0.54, "0 to 1.5 eV": 0.59}, "shares_at_the_fermi_level_percent": {"Ni 3d": 47, "Ti 3d": 28, "Al 3p": 15, "the rest": 9}, "states_at_the_fermi_level_per_eV_per_atom_of_its_element": {"Ti 3d": 0.94, "Ni 3d": 0.52, "Al 3p": 0.25}}, "ground_state": {"method": "r²SCAN", "program": "our DFT code", "energy_above_hull_meV_per_atom": 11, "magnetic_order": "none"}, "notes_on_the_results": {"notes": ["Within 1.5 eV of the Fermi level the density of states, per eV and atom and averaged over about 0.1 eV, is highest (1.10) at −0.65 eV. It stays above half of that from −0.83 to −0.03 eV. Within 1.5 eV of the Fermi level it is lowest (0.18) at −1.05 eV."]}, "run_times": {"this_property": ["Our DFT code, r²SCAN single point with density of states (12 atoms, 400 k-points, 2,527-point k-mesh for the density of states): 20 s on 16 vCPUs (AMD EPYC)."]}}